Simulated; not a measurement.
{"formula": "Na5V2N5", "space_group": "C2/m", "property": "band gap", "method": {"name": "HSE06, without phonons or spin–orbit coupling, but for the values that name the coupling", "program": "dft", "known_error": "In our tests on 150 semiconductors to which it gave 1 to 4 eV, HSE06 missed the measured gap by 0.3 eV on average, and was up to about 1 eV too narrow in ionic ones."}, "notes": ["HSE06's band edges were sought on its k-mesh, at points where the ground state's bands lie at or near their edges, and where its own levels pointed to a narrower gap. So a place that symmetry doesn't fix is usually taken from those bands, and is only rough.", "Coordinates of k are in the reciprocal axes of the conventional cell."], "values": {"band_gap_eV": 2.54, "gap_type": "indirect", "valence_top_at": "Γ", "conduction_bottom_at": "near k = (0.92, 0.38, 0)", "least_direct_gap_eV": 2.89, "least_direct_gap_at": "near k = (0.82, 0.35, 0.01)", "band_gap_with_spin_orbit_eV": 2.54}, "structure": {"cell": {"a": 11.066, "b": 3.188, "c": 8.768, "beta": 105.04}, "sites": [["Na", "2a", 0, 0, 0], ["Na", "4i", 0.166, 0, 0.586], ["Na", "4i", 0.2662, 0, 0.8748], ["V", "4i", 0.467, 0, 0.6964], ["N", "2d", 0, 0.5, 0.5], ["N", "4i", 0.1248, 0, 0.2904], ["N", "4i", 0.4002, 0, 0.154]], "relaxed_in": "r²SCAN", "starting_structure": "a calculated one from the Alexandria database"}, "ground_state": {"method": "r²SCAN", "program": "dft", "energy_above_hull_meV_per_atom": 0, "band_gap_eV": 1.75, "magnetic_order": "none"}, "notes_on_the_results": {"notes": ["Spin–orbit coupling doesn't change the gap in r²SCAN on this structure, and so is taken not to change HSE06's."]}, "run_times": {"this_property": ["HSE06 single point with band energies (12 atoms, 80 k-points, bands at 6 k-points): 18 s on 16 vCPUs (AMD EPYC).", "r²SCAN+SOC single point with band energies (12 atoms, 80 k-points, with a search for the band edges over many further k-points): 10 s on 16 vCPUs (AMD EPYC).", "Together these used 7.5 vCPU-minutes.", "Of these, the runs added for a study of the band edges with spin–orbit coupling (methods run: r²SCAN+SOC) used 2.7 vCPU-minutes.", "A calculation may also rest on runs that weren't added for it."]}}